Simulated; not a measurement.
{"formula": "Tl4PbTe3", "space_group": "I4/mcm", "property": "relaxed structure and ground state", "method": {"name": "r²SCAN", "program": "VASP 6.6.1", "in_general": "The crystal is relaxed with density functional theory in VASP, a plane-wave PAW code, using r²SCAN, a meta-GGA functional, with spin. DFT starts from a learned potential's guess (PET-MAD or PET-OMat) where that lies near the starting structure, and from the starting structure too where the guess goes far. A few collinear magnetic orders are tried wherever a moment survives, and the relaxation keeps the starting symmetry unless such an order lowers it. All this is at 0 K, for perfectly ordered crystals, without zero-point energy, spin–orbit coupling, a Hubbard U or long-range dispersion forces. VASP gives the energies, forces and stresses, and our own optimiser moves the atoms and the cell, with the stress corrected for the finite cutoff.", "caveats": ["Spin–orbit coupling, which is left out, may narrow or close this gap. In our tests on 186 insulators with lead, pooled over methods from PBE and r²SCAN to hybrids and G₀W₀, it took 0.3 eV off the gap in the median, and up to 1.4."]}, "structure": {"cell": {"a": 8.957, "c": 13.319}, "sites": [["Tl", "16l", 0.1461, 0.6461, 0.1592], ["Pb", "4c", 0, 0, 0], ["Te", "4a", 0, 0, 0.25], ["Te", "8h", 0.3342, 0.8342, 0]], "relaxed_in": "r²SCAN", "starting_structure": "a measured one from the Crystallography Open Database", "before_relaxation": {"space_group": "I4/mcm", "cell": {"a": 8.849, "c": 13.059}, "sites": [["Tl", "16l", 0.1476, 0.6476, 0.162], ["Pb", "4c", 0, 0, 0], ["Te", "4a", 0, 0, 0.25], ["Te", "8h", 0.336, 0.836, 0]]}}, "values": {"volume_Å3_per_atom": 33.39, "density_g_per_cm3": 8.75, "formation_energy_eV_per_atom": -0.408, "cohesive_energy_eV_per_atom": 2.65, "band_gap_eV": 0.45, "least_direct_gap_eV": 0.45, "magnetic_order": "none"}, "measured": ["Measured at an unlisted temperature: a = 8.849 Å and c = 13.059 Å (Inorganic Materials (USSR) 24, 1265, 1988; COD 1539243). The relaxed volume is 4.5% larger. In the measured cell, the relaxed fractional coordinates put every atom within 0.05 Å of its measured place."], "notes_on_the_results": {"notes": ["Relaxed Tl₄PbTe₃: space group I4/mcm, 16 atoms in the primitive cell, 33.39 Å³ per atom, 8.75 g/cm³", "Neighbours: Tl has 5 Te (1 at 3.19, 2 at 3.51 and 2 at 3.64 Å) and 4 Tl (2 at 3.56, 1 at 3.58 and 1 at 3.70 Å). Pb has 6 Te (2 at 3.33 and 4 at 3.34 Å) [PbTe₆ octahedron]. Te1 has 2 Pb at 3.33 Å and 8 Tl at 3.64 Å. Te2 has 6 Tl (2 at 3.19 and 4 at 3.51 Å) and 2 Pb at 3.34 Å.", "Formation energy: −0.408 eV per atom, from hcp Tl (space group P6_3/mmc), fcc Pb (space group Fm-3m) and trigonal Te (space group P3_121).", "Magnetism: no moments survive from a start with parallel spins.", "Band gap (r²SCAN): 0.45 eV, direct, at Γ. Spin–orbit coupling, which is left out, may narrow or close this gap. In our tests on 186 insulators with lead, pooled over methods from PBE and r²SCAN to hybrids and G₀W₀, it took 0.3 eV off the gap in the median, and up to 1.4."]}, "run_times": {"this_calculation": ["VASP, r²SCAN single point (16 atoms, 2×2×2 k-mesh, spin-polarised, light settings): 4.2 min on 4 vCPUs (AMD EPYC).", "The learned potential PET-OMat, finite-difference Hessian to precondition DFT's relaxation, 2 runs (16 atoms): 9 s each on 4 vCPUs (Intel Xeon).", "VASP, r²SCAN relaxation, 2 runs (16 atoms): 6.4 min (75 k-points, 3 steps) and 6.5 min (3×3×3 k-mesh, 4 steps) on 16 vCPUs (AMD EPYC).", "VASP, r²SCAN single point with band energies (16 atoms, 75 k-points, bands at 45 k-points): 7.2 min on 16 vCPUs (AMD EPYC).", "Together these used 5.7 vCPU-hours."]}}